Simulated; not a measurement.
{"formula": "MgFe(CO3)2", "space_group": "P-1", "property": "effective masses", "method": {"name": "r²SCAN+U without spin–orbit coupling or phonons, as the bare bands' conductivity masses, averaged over each edge's carriers at 300 K", "program": "The DFT code and BoltzTraP2 26.3.1"}, "notes": ["A carrier's mass is the harmonic mean over directions.", "The distance to the next band is the least at one k-point, among the states within 0.1 eV of the edge.", "The moments are held in their order, which a real crystal may have lost at 300 K. Another order, even of nearly the same energy, can halve or double a heavy mass.", "Values are capped at 50 mₑ. A heavier mass is only rough, and the interpolation's noise can make it far too light.", "These masses can depend strongly on the U, and with the same U two codes differed by a quarter in one of our tests. Real carriers in such a crystal may hop as small polarons, which are left out.", "The remaining notes are on the crystal's structure and ground state.", "The crystal's structure is within 0.1 Å of space group R-3.", "In our tests on oxides, the gap in r²SCAN with a U missed measured ones by 0.5 eV on average, and was about as often too wide as too narrow.", "r²SCAN+U can choose the wrong magnetic order, or give one to a crystal that really has none.", "With a U, an order of the d orbitals can distort a crystal far more than it really does."], "caution": "Some of these results are doubtful; see the notes after them.", "structure": {"cell": {"a": 4.648, "b": 4.678, "c": 5.712, "alpha": 90.54, "beta": 113.68, "gamma": 119.73}, "sites": [["Mg", "1a", 0, 0, 0], ["Fe", "1g", 0, 0.5, 0.5], ["C", "2i", 0.496, 0.7484, 0.2454], ["O", "2i", 0.2249, 0.2449, 0.7552], ["O", "2i", 0.2246, 0.4709, 0.2464], ["O", "2i", 0.4863, 0.0179, 0.2447]], "relaxed_in": "r²SCAN+U (U = 2.5 eV on Fe)", "starting_structure": "a calculated one from the Materials Project"}, "values": {"electron_mass_mₑ": 7.3, "electron_masses_by_direction_mₑ": {"at 12° from [110]": 5.7, "at 21° from [011]": 6.5, "at 28° from [1−10]": 13}, "electron_density_of_states_mass_mₑ": 5.1, "effective_density_of_conduction_states_at_300_K_per_cm3": 2.9e+20, "distance_to_the_next_conduction_band_of_its_spin_eV": 0.13, "hole_mass_mₑ": "over 50", "hole_masses_by_direction_mₑ": {"at 23° from [101]": 45, "at 19° from c": "over 50", "at 5° from the normal to the ac plane": "over 50"}, "hole_density_of_states_mass_mₑ": 29, "effective_density_of_valence_states_at_300_K_per_cm3": 4e+21, "distance_to_the_next_valence_band_of_its_spin_eV": 1.0}, "ground_state": {"method": "r²SCAN+U", "program": "dft", "energy_above_hull_meV_per_atom": 0, "magnetic_order": "antiferromagnetic", "kind_of_order_is_decided_in_this_method": false}, "notes_on_the_results": {"notes": ["Holes: 45.3 mₑ at 23° from [101], 110 at 19° from c and 470 at 5° from the normal to the ac plane, with a harmonic mean of 90. Their density-of-states mass, with all bands and valleys, is 29.4 mₑ. At the edge's own wavevector, the next band of its spin lies 1.14 eV lower. Among the states within 0.1 eV of the edge, that vertical distance falls to about 1.00 eV.", "The magnetic cell is twice as large as the crystal's primitive cell. That folds the bands, so the next band can be the same one, brought from another wavevector.", "The remaining notes are on the crystal's structure and ground state.", "The crystal's relaxation began in space group R-3 with 10 atoms in the primitive cell, and didn't keep that symmetry.", "The magnetic order is undecided, since the lowest states are too close to rank with confidence.", "The gap depends on the order: in r²SCAN+U and on the same k-points, another state, with a net moment of 4.0 μB per formula unit, has a gap that is 0.20 eV narrower."], "on_the_method": {"known_error": "We have no test on magnets or on bands as narrow as its electrons' and holes', whose masses depend strongly on the functional and the U, and whose real carriers often hop as small polarons."}}, "run_times": {"this_property": ["r²SCAN+U single point with band energies, 5 runs (20 atoms, 216 k-points, spin-polarised): from 18 s (bands at 1 k-point) to 42 s (bands at 320 k-points) on 16 vCPUs (AMD EPYC), summing to 2.7 min.", "BoltzTraP2, band interpolation and Boltzmann transport (20 atoms, 6 bands, 237 irreducible k-points): 8 s on 4 vCPUs (Intel Xeon).", "Together these used 43 vCPU-minutes."]}}